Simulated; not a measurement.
{"series": "Permittivity and gap: perovskite BaTiO₃ with 1 M for Ti and 1 Ta for Ti in 8 formula units, in the lowest arrangement found, stress-free", "what_changes": "M", "about": "These values are gathered from the members' own records, and the series may have further members that aren't given here. A pair of members is compared in the methods that have both. The methods disagree on it if two put it in opposite orders, each by more than any stated margin, and it's otherwise too close to tell if one is within that margin. Signs are counted likewise. A percentage is null where the mean size is within the margin. Agreement between methods doesn't show that they're right.", "quantities": [{"quantity": "1000 over the mean static permittivity", "methods_and_checks": ["DFT in VASP at 0 K, in small ordered cells, from structures that the learned potential PET-MAD proposed. Each functional has its own relaxations. A ferroelectric cell's permittivity is that of one frozen domain. So a dopant or strain that makes it more polar can lower it here, and yet raise it at room temperature, by bringing the Curie point nearer. No such permittivity has a check against measurements. Of the checks against measurements that bear on such cells, r²SCAN+rVV10 passed 2 and missed 3, as the members' records say. It missed the check of changes with doping and alloying. A doped cell is one arrangement in one shape of cell, either of which can decide the sign of a change."], "members": [{"member": "Al", "note": "As the cell repeats, its added Ta and Al atoms form endless rows of sites under 4 Å apart. By formal charges, its ions' shifts give a polarisation in µC/cm² of 14.2 in r²SCAN+rVV10, 13.7 in PBEsol and 9.9 in the LDA. Its own record lists a doubt.", "r²SCAN+rVV10": 16.9, "PBEsol": 15.4, "LDA": 11.2}, {"member": "Ga", "note": "As the cell repeats, its added Ta and Ga atoms form endless rows of sites under 4 Å apart. By formal charges, its ions' shifts give a polarisation in µC/cm² of 15.6 in r²SCAN+rVV10, 15.3 in PBEsol and 11.6 in the LDA. Its own record lists a doubt.", "r²SCAN+rVV10": 18.0, "PBEsol": 16.2, "LDA": 11.9}, {"member": "In", "note": "As the cell repeats, its added Ta and In atoms form endless rows of sites under 4 Å apart. By formal charges, its ions' shifts give a polarisation in µC/cm² of 19.6 in r²SCAN+rVV10, 19.9 in PBEsol and 16.9 in the LDA. Its own record lists a doubt.", "r²SCAN+rVV10": 20.2, "PBEsol": 18.7, "LDA": 16.3}, {"member": "Sc", "note": "As the cell repeats, its added Ta and Sc atoms form endless rows of sites under 4 Å apart. By formal charges, its ions' shifts give a polarisation in µC/cm² of 18.5 in r²SCAN+rVV10, 18.7 in PBEsol and 15.7 in the LDA. Its own record lists a doubt.", "r²SCAN+rVV10": 19.2, "PBEsol": 17.6, "LDA": 14.7}, {"member": "Y", "note": "As the cell repeats, its added Ta and Y atoms form endless rows of sites under 4 Å apart. By formal charges, its ions' shifts give a polarisation in µC/cm² of 24 in r²SCAN+rVV10, 24.9 in PBEsol and 22.5 in the LDA. Its own record lists a doubt.", "r²SCAN+rVV10": 19.8, "PBEsol": 18.0, "LDA": 15.3}], "agreement": {"margin": 0.4, "all methods": {"on_each_member's_sign": {"agree": 5, "disagree": 0}, "on_each_pair's_order": {"agree": 8, "disagree": 0, "too_close_to_tell": 2}}, "PBEsol against r²SCAN+rVV10": {"on_each_member's_sign": {"agree": 5, "disagree": 0}, "on_each_pair's_order": {"agree": 8, "disagree": 0, "too_close_to_tell": 2}, "mean_difference": -1.64, "mean_absolute_difference_as_percent_of_the_mean_size": 8.7, "mean_absolute_difference_in_changes_between_members_as_percent_of_their_mean_size": 10.7}, "LDA against r²SCAN+rVV10": {"on_each_member's_sign": {"agree": 5, "disagree": 0}, "on_each_pair's_order": {"agree": 9, "disagree": 0, "too_close_to_tell": 1}, "mean_difference": -4.94, "mean_absolute_difference_as_percent_of_the_mean_size": 26.2, "mean_absolute_difference_in_changes_between_members_as_percent_of_their_mean_size": 66.7}}}, {"quantity": "the permittivity between fields of ±1 MV/cm along the most polarisable axis", "methods_and_checks": ["DFT in VASP at 0 K, in small ordered cells, from structures that the learned potential PET-MAD proposed. Each functional has its own relaxations. Of the checks against measurements that bear on such cells, r²SCAN+rVV10 passed none and missed 1, as the members' records say. A doped cell is one arrangement in one shape of cell, either of which can decide the sign of a change."], "members": [{"member": "Al", "note": "As the cell repeats, its added Ta and Al atoms form endless rows of sites under 4 Å apart. The field switches it in every functional. Its own record lists a doubt.", "r²SCAN+rVV10": 108.0, "PBEsol": 108.0, "LDA": 160.0}, {"member": "Ga", "note": "As the cell repeats, its added Ta and Ga atoms form endless rows of sites under 4 Å apart. The field switches it in every functional. Its own record lists a doubt.", "r²SCAN+rVV10": 107.0, "PBEsol": 111.0, "LDA": 162.0}, {"member": "In", "note": "As the cell repeats, its added Ta and In atoms form endless rows of sites under 4 Å apart. The field switches it in every functional. Its own record lists a doubt.", "r²SCAN+rVV10": 120.0, "PBEsol": 125.0, "LDA": 176.0}, {"member": "Sc", "note": "As the cell repeats, its added Ta and Sc atoms form endless rows of sites under 4 Å apart. The field switches it in every functional. Its own record lists a doubt.", "r²SCAN+rVV10": 119.0, "PBEsol": 124.0, "LDA": 175.0}, {"member": "Y", "note": "As the cell repeats, its added Ta and Y atoms form endless rows of sites under 4 Å apart. The field switches it in the LDA. Its own record lists a doubt.", "r²SCAN+rVV10": 71.3, "PBEsol": 77.2, "LDA": 201.0}], "agreement": {"margin": 3.6, "all methods": {"on_each_member's_sign": {"agree": 5, "disagree": 0}, "on_each_pair's_order": {"agree": 4, "disagree": 4, "too_close_to_tell": 2}}, "PBEsol against r²SCAN+rVV10": {"on_each_member's_sign": {"agree": 5, "disagree": 0}, "on_each_pair's_order": {"agree": 8, "disagree": 0, "too_close_to_tell": 2}, "mean_difference": 3.98, "mean_absolute_difference_as_percent_of_the_mean_size": 3.8, "mean_absolute_difference_in_changes_between_members_as_percent_of_their_mean_size": 11.7}, "LDA against r²SCAN+rVV10": {"on_each_member's_sign": {"agree": 5, "disagree": 0}, "on_each_pair's_order": {"agree": 4, "disagree": 4, "too_close_to_tell": 2}, "mean_difference": 69.7, "mean_absolute_difference_as_percent_of_the_mean_size": 66.4, "mean_absolute_difference_in_changes_between_members_as_percent_of_their_mean_size": 143.0}}}, {"quantity": "the gap, in eV", "methods_and_checks": ["DFT in VASP at 0 K, in small ordered cells, from structures that the learned potential PET-MAD proposed. Each functional has its own relaxations, but for the hybrids and any G₀W₀, which are on the r²SCAN+rVV10 structures. Of the checks against measurements that bear on such cells, HSE06 passed 1 and missed none, as the members' records say. A doped cell is one arrangement in one shape of cell, either of which can decide the sign of a change."], "members": [{"member": "Al", "note": "As the cell repeats, its added Ta and Al atoms form endless rows of sites under 4 Å apart. Its own record lists a doubt.", "r²SCAN+rVV10": 2.35, "PBEsol": 1.99, "LDA": 1.9, "HSE06": 3.45, "dielectric-dependent hybrid": 3.52}, {"member": "Ga", "note": "As the cell repeats, its added Ta and Ga atoms form endless rows of sites under 4 Å apart. Its own record lists a doubt.", "r²SCAN+rVV10": 2.44, "PBEsol": 2.06, "LDA": 1.96, "HSE06": 3.55, "dielectric-dependent hybrid": 3.61}, {"member": "In", "note": "As the cell repeats, its added Ta and In atoms form endless rows of sites under 4 Å apart. Its own record lists a doubt.", "r²SCAN+rVV10": 2.51, "PBEsol": 2.12, "LDA": 2.0, "HSE06": 3.64, "dielectric-dependent hybrid": 3.76}, {"member": "Sc", "note": "As the cell repeats, its added Ta and Sc atoms form endless rows of sites under 4 Å apart. Its own record lists a doubt.", "r²SCAN+rVV10": 2.45, "PBEsol": 2.06, "LDA": 1.95, "HSE06": 3.56, "dielectric-dependent hybrid": 3.65}, {"member": "Y", "note": "As the cell repeats, its added Ta and Y atoms form endless rows of sites under 4 Å apart. Its own record lists a doubt.", "r²SCAN+rVV10": 2.5, "PBEsol": 2.1, "LDA": 1.96, "HSE06": 3.63, "dielectric-dependent hybrid": 3.81}], "agreement": {"margin": 0.02, "all methods": {"on_each_member's_sign": {"agree": 5, "disagree": 0}, "on_each_pair's_order": {"agree": 6, "disagree": 1, "too_close_to_tell": 3}}, "PBEsol against r²SCAN+rVV10": {"on_each_member's_sign": {"agree": 5, "disagree": 0}, "on_each_pair's_order": {"agree": 8, "disagree": 0, "too_close_to_tell": 2}, "mean_difference": -0.384, "mean_absolute_difference_as_percent_of_the_mean_size": 15.7, "mean_absolute_difference_in_changes_between_members_as_percent_of_their_mean_size": 23.7}, "LDA against r²SCAN+rVV10": {"on_each_member's_sign": {"agree": 5, "disagree": 0}, "on_each_pair's_order": {"agree": 6, "disagree": 0, "too_close_to_tell": 4}, "mean_difference": -0.496, "mean_absolute_difference_as_percent_of_the_mean_size": 20.2, "mean_absolute_difference_in_changes_between_members_as_percent_of_their_mean_size": 55.3}, "HSE06 against r²SCAN+rVV10": {"on_each_member's_sign": {"agree": 5, "disagree": 0}, "on_each_pair's_order": {"agree": 8, "disagree": 0, "too_close_to_tell": 2}, "mean_difference": 1.12, "mean_absolute_difference_as_percent_of_the_mean_size": 45.6, "mean_absolute_difference_in_changes_between_members_as_percent_of_their_mean_size": 21.1}, "dielectric-dependent hybrid against r²SCAN+rVV10": {"on_each_member's_sign": {"agree": 5, "disagree": 0}, "on_each_pair's_order": {"agree": 8, "disagree": 0, "too_close_to_tell": 2}, "mean_difference": 1.22, "mean_absolute_difference_as_percent_of_the_mean_size": 49.8, "mean_absolute_difference_in_changes_between_members_as_percent_of_their_mean_size": 94.7}}}]}